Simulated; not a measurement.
{"formula": "FeAlBr6", "space_group": "Cm", "property": "Bader charges", "method": {"name": "r²SCAN+U+rVV10 (U = 2.5 eV on Fe), with Bader's analysis of the density", "program": "our DFT code", "known_error": "In our tests on over 100 crystals, our DFT code's and VASP's mean charges of an element differed by 0.01 e in the median, and by about 0.3 e at most, in perchlorates, where our DFT code's match a calculation with all the electrons."}, "notes": ["Sites are numbered by element in the order of the structure's list, and are given only where an element's atoms differ by 0.05 e or more.", "A Bader charge is not an oxidation state: in a salt it's usually smaller, and in an alloy it also counts how the atoms share the space.", "Our own script averages the atoms' charges, and gives any maximum of the density on a bond between two like atoms of a non-metal or metalloid to those atoms.", "The remaining notes are on the crystal's structure and ground state.", "In our tests on five chlorides and bromides, the gap in r²SCAN with a U was up to 1.5 eV too narrow.", "r²SCAN+U+rVV10 can choose the wrong magnetic order, or give one to a crystal that really has none."], "structure": {"cell": {"a": 12.579, "b": 7.284, "c": 7.21, "beta": 125.06}, "sites": [["Fe", "2a", 0, 0, 0], ["Al", "2a", 0.3069, 0, 0.1481], ["Br", "2a", 0.3464, 0, 0.8799], ["Br", "2a", 0.4754, 0, 0.5137], ["Br", "2a", 0.8219, 0, 0.6352], ["Br", "2a", 0.9689, 0, 0.2835], ["Br", "4b", 0.1572, 0.2432, 0.0712]], "relaxed_in": "r²SCAN+U+rVV10 (U = 2.5 eV on Fe)", "starting_structure": "a guess, made by putting other elements into another crystal's structure, and relaxing or resizing it with learned potentials"}, "values": {"mean_charges_e": {"Fe": 1.41, "Al": 2.35, "Br": -0.63}, "charges_of_unlike_sites_e": {"Br1": -0.78, "Br2": -0.77, "Br3": -0.44, "Br4": -0.47, "Br5": -0.66}, "mean_basin_volumes_Å3": {"Fe": 12.5, "Al": 5.4, "Br": 40.9}}, "ground_state": {"method": "r²SCAN+U+rVV10", "program": "our DFT code", "energy_above_hull_meV_per_atom": 61, "magnetic_order": "antiferromagnetic"}, "notes_on_the_results": {"notes": ["The basins leave out 3% of the cell, where the density is under 0.001 electrons per bohr³."]}, "run_times": {"this_property": ["Our DFT code, r²SCAN+U+rVV10 single point with Bader charges (16 atoms, 72 k-points, spin-polarised): 56 s on 16 vCPUs (Intel Xeon)."]}}